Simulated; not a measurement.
{"title": "Diffusion of Au through NbB₂, by Nb vacancies", "series": ["Au in conducting borides, oxides and phosphides, on a metal's site", "Guests in NbB₂, on the Nb site"], "method": "Plane-wave PAW DFT in our DFT code, in a neutral periodic cell of the ideal crystal, of fixed size, at 0 K, with no zero-point energy or spin–orbit coupling. The learned potential PET-OMat-S 1.0 proposed starting structures, and gives none of the values. r²SCAN relaxed them with quicker settings: a 2×2×2 k-mesh, a smearing of 0.2 eV, coarser grids, larger cores for a host's late metals, and plane waves that fade out around 390 eV. r²SCAN's energies are single points at those structures, on a 6×6×5 mesh (interpolated from a coarser one) with that cutoff at 450 eV and a search for lower electronic and magnetic states, and are extrapolated from a smearing of 0.1 eV to none. PBEsol, RPBE and optB86b-vdW gave single points on the coarse mesh, with spin only where r²SCAN has moments and with those structures stretched to each one's own lattice, and take r²SCAN's correction for the mesh.", "search": "The potential found 20 forms and tried 132 paths between them. r²SCAN then made 16 relaxations, screened the saddles that could matter by single points, and made 12 climbing-image elastic bands, from bent starts. No saddle's vibrations were calculated. The search allows one vacancy, within 5.6 Å of the guest, and at most one host atom on a wrong site, so it leaves out clusters of vacancies. This is diffusion through the perfect lattice, while in a real film grain boundaries are often much faster.", "definitions": "The migration barrier is the highest saddle of the lowest path found on which the guest can travel without end, over the defect's lowest form. The pair has to travel as a whole, so the vacancy must also get round the guest, or leave it and come back. A binding energy is positive where the two attract. The activation energies are the highest saddle over the lone guest on its site, with and without the cost of making the vacancy, and hold at low temperature while few guests are paired. But where a vacancy costs less than the binding energy, most guests on these sites are paired in equilibrium, so the one with equilibrium vacancies counts from the pair, and equals the migration barrier. Clusters aren't allowed for. A guest that prefers another sort of site has to pay that difference too. A removed host atom joins its own pure element (body-centred cubic Nb; α-rhombohedral B), so energies for different sites aren't for one equilibrium. A relaxation volume is by how much the defect would swell the crystal at a fixed shape (which the bulk modulus also assumes), and directions are on the conventional cell's three axes.", "known_errors": "Against measurements, the main method's activation energies with equilibrium vacancies, taken at a pure element's chemical potential or midway between the two and not at these records' narrower limits, were 51% off on average (2.25 eV, and at worst 101% too high, for Mo in MoSi₂) for 10 cases in TiC, ZrC, NbC, NiAl, MoSi₂, TiSi₂, CoSi₂ and TiN, and 9 were too high. That misses our mark for the values. The other functionals erred alike. The cell's size and the search's limits explain a part. The rest, which wasn't tested, is probably that real samples are off stoichiometry, and diffuse by clusters of defects or along boundaries. So diffusion in a real film may be many decades faster. The barrier wasn't checked apart from the other terms. In tests, a final mesh 1.6 times as dense moved 9 barriers by 0.01 eV on average (0.4% of their size, and 0.03 eV at most), and 21 vacancies' formation energies by 0.03 eV on average (1.4% of their size, and 0.13 eV at most). Cells of twice the size moved 14 barriers by 0.09 eV on average (3.0% of their size, and 0.39 eV at most), and 12 vacancies' formation energies by 0.07 eV on average (2.3% of their size, and 0.29 eV at most). VASP in our DFT code's place moved 7 barriers by 0.01 eV on average (0.3% of their size, and 0.02 eV at most), and 4 vacancies' formation energies by 0.01 eV on average (0.3% of their size, and 0.02 eV at most). The search can miss a lower path or form. Of 53 routes that a test searched again, twice as hard and with other potentials, 4 ended with a saddle or a resting form over 0.1 eV lower, and 2 with one that much higher, by up to 23% of the barrier. Binding energies are less sure in proportion. The denser mesh moved 7 of them by 0.03 eV on average (9% of their size, and 0.06 eV at most), and the larger cells moved 10 by 0.04 eV (10%, and 0.14 eV at most).", "host": {"name": "NbB₂", "structure": "AlB₂ type", "space_group": "P6/mmm (191)", "r²SCAN lattice constants, Å": [3.102, 3.102, 3.324], "r²SCAN bulk modulus, GPa": 297, "supercell": "192 sites, at least 12.41 Å from their images", "formation energy, eV per atom": {"r²SCAN": -0.75, "PBEsol": -0.79, "RPBE": -0.71, "optB86b-vdW": -0.74}, "r²SCAN mean Bader charges, e": {"Nb": 1.42, "B": -0.71}}, "values": {"migration barrier, eV": {"r²SCAN": 5.61, "PBEsol": 5.92, "RPBE": 5.51, "optB86b-vdW": 5.61}, "vacancy's formation energy, eV": {"against pure Nb": {"r²SCAN": 1.35, "PBEsol": 1.87, "RPBE": 1.36, "optB86b-vdW": 1.57}}, "binding energy of the lowest pair, eV": {"r²SCAN": 1.02, "PBEsol": 0.8, "RPBE": 0.88, "optB86b-vdW": 0.86}, "activation energy at a fixed concentration of vacancies, eV": {"r²SCAN": 4.59, "PBEsol": 5.12, "RPBE": 4.63, "optB86b-vdW": 4.74}, "r²SCAN binding energy of a pair 5.37 Å apart, partly with the quicker settings, eV": 0.03, "the path's highest hop that moves the guest": {"in which": "an atom of Nb moves 3.07 Å and the guest moves 1.5 Å", "its top over the lowest pair, eV": {"r²SCAN": 5.61, "PBEsol": 5.92, "RPBE": 5.51, "optB86b-vdW": 5.61}}, "directions": "That barrier is for travel within the (0 0 1) plane or any equivalent. A vacancy that goes further than 5.6 Å from the guest wasn't tried, and might open more directions at that barrier.", "migration barrier in all three dimensions (an upper bound), eV": {"r²SCAN": 7.96, "PBEsol": 8.25, "RPBE": 7.65, "optB86b-vdW": 7.93}, "agreement": "r²SCAN, PBEsol, RPBE and optB86b-vdW put the migration barrier from 5.51 to 5.92 eV, a spread of 7% of r²SCAN's value."}, "rates": {"about": "Each is log₁₀ of a rate in s⁻¹, as ν exp(−E/kT) with that functional's energy. ν is 4.5 THz, the frequency in a sine-shaped well of the limiting hop's r²SCAN height, length and mass. That leaves out the entropy and the number of equivalent hops, which can add two or more decades, and an error of 0.1 eV is 0.75 decades at 400 °C.", "one pair's passages over the highest saddle": {"100 °C": {"r²SCAN": -63.2, "PBEsol": -67.3, "RPBE": -61.8, "optB86b-vdW": -63.1}, "400 °C": {"r²SCAN": -29.4, "PBEsol": -31.6, "RPBE": -28.6, "optB86b-vdW": -29.3}, "800 °C": {"r²SCAN": -13.7, "PBEsol": -15.1, "RPBE": -13.2, "optB86b-vdW": -13.7}}}, "the lowest form, in r²SCAN": {"form": "The guest lies off the sites, 1.23 Å from the nearest. Empty sites: Nb (1.2 Å from the guest), Nb (1.9 Å from the guest).", "guest's nearest atoms' distances, Å": {"B": [2.09, 2.09, 2.09, 2.09]}, "guest's Bader charge, e": -0.35, "guest's Bader volume, Å³": 17.5, "guest's moment, μB": 0.0, "relaxation volume, Å³": 2.3, "atoms around the guest (x y z from it, Å)": "B 0.99 0.17 1.84; B 0.99 0.17 -1.84; B -0.65 -0.77 1.83; B -0.65 -0.77 -1.83; B 0.92 1.96 1.69; B 0.92 1.96 -1.69; Nb 2.53 1.07 0.00; B -2.17 0.18 1.69; B -2.17 0.18 -1.69; Nb -2.20 -1.65 0.00; B 2.49 -0.74 1.67; B 2.49 -0.74 -1.67; B -0.61 -2.53 1.67; B -0.61 -2.53 -1.67; B -0.61 2.82 1.64; B -0.61 2.82 -1.64; B -2.14 1.94 1.64; B -2.14 1.94 -1.64"}, "the highest saddle, in r²SCAN": {"on a hop in which": "an atom of Nb moves 3.07 Å and the guest moves 1.5 Å", "guest's nearest atoms' distances, Å": {"B": [2.1, 2.1, 2.1, 2.1]}, "guest's Bader charge, e": -0.5, "guest's Bader volume, Å³": 17.3, "guest's moment, μB": 0.01, "relaxation volume, Å³": 10.0, "atoms around the guest (x y z from it, Å)": "B -0.73 -0.64 -1.86; B -0.73 -0.64 1.86; B 0.90 0.30 -1.87; B 0.90 0.30 1.87; Nb -2.30 -1.53 0.00; Nb 2.45 1.27 0.00; Nb 2.36 -1.51 0.00; B -2.25 0.30 -1.69; B -2.25 0.30 1.69; B 0.85 2.09 -1.71; B 0.85 2.09 1.71; B -0.69 -2.40 -1.70; B -0.69 -2.40 1.70; B 2.43 -0.56 -1.94; B 2.43 -0.56 1.95; B -0.69 2.94 -1.64; B -0.69 2.94 1.64; B -2.21 2.06 -1.64; B -2.21 2.06 1.64"}, "path": {"about": "Energies here are r²SCAN's with the quicker settings, over form A, which is the lowest with the final ones. These hops can be repeated without end, and each round advances the guest by 1.55 Å along [1 0 0] on average.", "forms": {"A": {"energy, eV": 0.0, "form": "The guest lies off the sites, 1.23 Å from the nearest. Empty sites: Nb (1.2 Å from the guest), Nb (1.9 Å from the guest)."}, "B": {"energy, eV": 1.0, "form": "The guest is on a site of Nb, 0.49 Å from its centre. Empty site: Nb (5.3 Å from the guest)."}, "C": {"energy, eV": 0.99, "form": "The guest is on a site of Nb, 0.48 Å from its centre. Empty site: Nb (4.9 Å from the guest)."}}, "hops": [{"from": "A", "to": "B", "in which": "an atom of Nb moves 3.07 Å and the guest moves 1.5 Å", "top, eV": 5.48}, {"from": "B", "to": "C", "in which": "the guest moves 0.54 Å", "top, eV": 1.0}, {"from": "C", "to": "B", "in which": "the guest moves 0.54 Å", "top, eV": 1.0}, {"from": "B", "to": "A", "in which": "an atom of Nb moves 3.07 Å and the guest moves 1.5 Å", "top, eV": 5.48}, {"from": "A", "to": "A", "in which": "the guest moves 0.65 Å", "top, eV": 0.01}]}, "notes_on_the_results": {"doubts": ["In r²SCAN this ideal crystal would gain by forming vacancies at any chemical potentials, so a real one probably differs from it, and nothing is given for an equilibrium."]}, "run_times": ["r²SCAN relaxation of the perfect supercell, in our DFT code (192 atoms): 84 s on 16 vCPUs (AMD EPYC).", "r²SCAN single points at the full cutoff, on the fine mesh with a search for lower electronic states, and on the coarse mesh, in our DFT code, 2 runs (191 to 192 atoms): 807 to 915 s each on 16 vCPUs (AMD EPYC).", "single points in PBEsol, RPBE, optB86b-vdW, in our DFT code, 2 runs (191 to 192 atoms): 172 to 191 s each on 8 vCPUs (AMD EPYC).", "relaxations of a reference crystal or molecule in each functional, in our DFT code, 8 runs (1 to 36 atoms): 4 to 37 s each on 8 vCPUs (AMD EPYC, Intel Xeon).", "a search for forms and paths with the learned potential PET-OMat-S 1.0, which only proposes structures (191 atoms): 3,126 s on 8 vCPUs (AMD EPYC).", "a stretch of the search for the lowest path, which is many r²SCAN relaxations and elastic bands, in our DFT code (191 atoms): 444 s on one H100.", "r²SCAN single points at the full cutoff, on the fine mesh with a search for lower electronic states, and on the coarse mesh, in our DFT code, 4 runs (191 to 192 atoms): 34 to 75 s each on one H100.", "single points in PBEsol, RPBE, optB86b-vdW, in our DFT code, 2 runs (191 to 192 atoms): 30 to 48 s each on one H100.", "a search for single sites' forms with the learned potential PET-OMat-S 1.0, which only proposes structures, 2 runs (191 to 192 atoms): 208 to 722 s each on 4 vCPUs (AMD EPYC).", "r²SCAN relaxations of one site, in our DFT code, 2 runs (191 to 192 atoms): 99 to 223 s each on 8 vCPUs (AMD EPYC, AMD EPYC 9755)."]}